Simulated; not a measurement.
{"formula": "CaBiO3", "space_group": "R3", "property": "surface energy and band edges", "of": {"face": "(0 0 0 1)", "terminations": ["Ca, with 3 O at 0.89 Å beneath it as cut", "Bi, with 3 O at 0.81 Å beneath it as cut"]}, "method": {"name": "r²SCAN on a slab", "program": "dft"}, "notes": ["The cut breaks 10.0 Bi–O (2.30 Å) and 10.0 Ca–O (2.38 Å) bonds per nm², for the two new faces together.", "The slab's two sides differ, so its energy and stress are their means, and any pair of numbers is in the order of the terminations.", "The slab is bare and stoichiometric. A learned potential (PET-OMat) chose its cut.", "The values leave out spin–orbit coupling.", "The remaining notes are on the crystal's structure and ground state.", "The gap in r²SCAN is typically 20 to 30% too narrow, by our tests."], "caution": "Some of these results are doubtful; see the notes after them.", "values": {"mean_surface_energy_J_per_m2": null, "ionisation_energy_eV": null, "electron_affinity_eV": null}, "structure": {"cell": {"a": 5.881, "c": 14.836}, "sites": [["Ca", "3a", 0, 0, 0], ["Ca", "3a", 0, 0, 0.2218], ["Bi", "3a", 0, 0, 0.5028], ["Bi", "3a", 0, 0, 0.7159], ["O", "9b", 0.0677, 0.3403, 0.7813], ["O", "9b", 0.0711, 0.6801, 0.2821]], "relaxed_in": "r²SCAN", "starting_structure": "a calculated one from the Open Quantum Materials Database", "slab": {"atoms": 50, "thickness_A": 24.7, "surface_cell": {"a": 5.88, "b": 5.88, "gamma": 120.0}}}, "ground_state": {"method": "r²SCAN", "program": "dft", "energy_above_hull_meV_per_atom": 0, "magnetic_order": "none"}, "notes_on_the_results": {"notes": ["As cut, the slab has an electric field inside, from a polar cut or from charge that passes between its sides, and it wasn't relaxed. Another termination of this face needn't have one. Such a field tilts a slab's levels, and makes its energy depend on its thickness. So its figures are unreliable, and none is given as a value."], "on_the_method": {"known_error": "None applies, since it gives no value."}}, "run_times": {"this_property": ["The learned potential PET-OMat, first guess at the structure, which DFT may not use (10 atoms): 7 s on 4 vCPUs (AMD EPYC).", "The learned potential PET-OMat, screening and relaxations of candidate slabs, 5 runs (at most 128 atoms): from 78 s (1 face) to 8.1 min (15 faces) on 16 vCPUs (AMD EPYC), summing to 16 min.", "r²SCAN single point, 27 runs: from 12 s (20 atoms, 72 k-points) to 9.2 min (100 atoms, 60 k-points, cell with vacuum) on 16 vCPUs (AMD EPYC), summing to 56 min.", "r²SCAN single point, 8 runs: from 12 s (10 atoms, 96 k-points) to 33 s (20 atoms, 40 k-points) on 4 vCPUs, summing to 2.9 min.", "r²SCAN relaxation in a fixed cell, 3 runs (cell with vacuum): from 14 s (30 atoms, 9 k-points, 7 steps) to 74 s (50 atoms, 49 k-points, 9 steps) on 16 vCPUs (AMD EPYC), summing to 1.9 min.", "HSE06 single point with band energies (10 atoms, 4×4×4 k-mesh, bands at 3 k-points): 22 s on 16 vCPUs (AMD EPYC).", "r²SCAN single point with band energies (10 atoms, 4×4×4 k-mesh, bands at 1 k-point): 6 s on 4 vCPUs (AMD EPYC).", "HSE06 single point (30 atoms, 16 k-points, cell with vacuum): 64 s on 16 vCPUs (AMD EPYC).", "Together these used 20 vCPU-hours.", "These runs were for 9 cuts of its faces together."]}}